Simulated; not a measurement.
{"formula": "Rb2AuI", "space_group": "R-3m", "property": "Bader charges", "method": {"name": "r²SCAN+rVV10, with Bader's analysis of the density", "program": "our DFT code", "known_error": "In our tests on over 100 crystals, our DFT code's and VASP's mean charges of an element differed by 0.01 e in the median, and by about 0.3 e at most, in perchlorates, where our DFT code's match a calculation with all the electrons."}, "notes": ["A Bader charge is not an oxidation state: in a salt it's usually smaller, and in an alloy it also counts how the atoms share the space.", "Our own script averages the atoms' charges, and gives any maximum of the density on a bond between two like atoms of a non-metal or metalloid to those atoms.", "The values leave out spin–orbit coupling.", "The remaining notes are on the crystal's structure and ground state.", "In our tests on compounds of Rh, Ir, Pd, Pt or Au with oxygen or a halogen, the gap in r²SCAN+rVV10 was typically 30 to 50% narrower than HSE06's, which may itself be too wide.", "With spin–orbit coupling a gap in r²SCAN+rVV10 is usually too narrow, so it needn't be nearer the real one than the gap without."], "values": {"mean_charges_e": {"Rb": 0.8, "Au": -0.8, "I": -0.81}, "mean_basin_volumes_Å3": {"Rb": 30.0, "Au": 54.2, "I": 62.6}}, "structure": {"cell": {"a": 5.006, "c": 24.561}, "sites": [["Rb", "6c", 0, 0, 0.2551], ["Au", "3a", 0, 0, 0], ["I", "3b", 0, 0, 0.5]], "relaxed_in": "r²SCAN+rVV10", "starting_structure": "a calculated one from the Alexandria database"}, "ground_state": {"method": "r²SCAN+rVV10", "program": "our DFT code", "energy_above_hull_meV_per_atom": 63, "magnetic_order": "none"}, "run_times": {"this_property": ["Our DFT code, r²SCAN+rVV10 single point with Bader charges (4 atoms, 256 k-points): 16 s on 4 vCPUs (Intel Xeon)."]}}